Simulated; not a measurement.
{"formula": "Tl2SrCuBr5", "space_group": "Cmc2_1", "property": "relaxed structure and formation energy", "method": {"name": "r²SCAN+rVV10", "program": "our DFT code"}, "notes": ["A learned potential took the relaxation's first steps, and DFT finished it. No distortion of lower symmetry was looked for, except any that an order of spins or orbitals brings, so the crystal may be unstable against one.", "The values with spin–orbit coupling rest on a further run, with no atom moved. All the others leave it out. In our tests on six compounds, our DFT code and VASP differed by 0.01 eV per atom on average in the coupling's effect on the formation energy.", "The hull is built from a list of measured and predicted phases of these elements, in the same method. Most of those were relaxed by a learned potential and then loosely by DFT, which in a few left the potential's cell as it was.", "In our tests the cohesive energies of 22 transition metals missed by 0.4 eV per atom on average, and a compound carries its elements' errors in proportion.", "Without spin–orbit coupling, which lowers free atoms of Tl, Pb, Bi and Po, the cohesive energy is too high.", "A label such as Tl1 counts that element's sites, in the structure's order.", "Our list of phases has no other structure of this formula, so none was compared.", "r²SCAN binds monovalent Cu in halides too weakly against divalent Cu and the metal, by 0.3 to 0.5 eV for each Cu atom in our tests against measurement. So it makes the real CuCl, CuBr and CuI unstable, and halides with less Cu too stable.", "r²SCAN+rVV10 puts Cu's and Ag's filled d levels too high, so such a compound's gap is typically 1 to 2 eV too narrow, and can close.", "With spin–orbit coupling a gap in r²SCAN+rVV10 is usually too narrow, so it needn't be nearer the real one than the gap without."], "values": {"formation_energy_eV_per_atom": -1.293, "energy_above_hull_meV_per_atom": 29, "cohesive_energy_eV_per_atom": 3.31, "band_gap_eV": 2.41, "gap_is_direct": true, "least_direct_gap_eV": 2.41, "density_g_per_cm3": 5.74, "volume_Å3_per_atom": 30.86, "magnetic_order": "none", "formation_energy_with_spin_orbit_eV_per_atom": -1.253, "band_gap_with_spin_orbit_eV": 2.12, "least_direct_gap_with_spin_orbit_eV": 2.17, "dimensions_of_bonding": 3, "is_polar": true, "nearest_neighbours_Å": {"Cu–Br": 2.41, "Sr–Br": 3.01, "Tl–Br": 3.24}, "neighbours": {"Tl1 and Tl2": "8 Br at 3.24 to 3.70 Å", "Sr": "6 Br (3 at 3.01 and 3 at 3.04 Å) [SrBr₆ octahedron, angles 83 to 100°]", "Cu": "4 Br (1 at 2.41, 2 at 2.52 and 1 at 2.53 Å) [CuBr₄ tetrahedron, angles 105 to 119°]", "Br1": "2 Cu at 2.52 Å (119° apart), 1 Sr at 3.04 Å and 2 Tl at 3.55 and 3.66 Å", "Br2": "2 Sr at 3.01 Å (93° apart) and 3 Tl (2 at 3.47 and 1 at 3.49 Å)", "Br3": "1 Cu at 2.53 Å, 2 Sr at 3.04 Å and 3 Tl (2 at 3.60 and 1 at 3.70 Å)", "Br4": "1 Sr at 3.01 Å and 4 Tl at 3.27 Å", "Br5": "1 Cu at 2.41 Å and 4 Tl (2 at 3.24 and 2 at 3.25 Å)"}, "shortest_distances_of_other_pairs_Å": {"Sr–Cu": 3.72, "Tl–Cu": 3.91}, "lowest_mixture_of_other_formulas": [{"formula": "Tl2CuBr3", "space_group": "Pnnm", "share_of_atoms": 0.5, "formation_energy_eV_per_atom": -0.763, "structure_is_by_analogy": true}, {"formula": "TlSr2Br5", "space_group": "P2_1/c", "share_of_atoms": 0.444, "formation_energy_eV_per_atom": -2.073, "structure_is_from": "the Materials Project"}, {"formula": "Cu3Br4", "space_group": "P-43m", "share_of_atoms": 0.049, "formation_energy_eV_per_atom": -0.405, "structure_is_from": "OQMD"}, {"formula": "Cu", "share_of_atoms": 0.007}], "energy_above_that_mixture_meV_per_atom": 29}, "structure": {"cell": {"a": 4.343, "b": 18.821, "c": 13.592}, "sites": [["Tl", "4a", 0, 0.1106, 0], ["Tl", "4a", 0, 0.1199, 0.3462], ["Sr", "4a", 0, 0.19, 0.659], ["Cu", "4a", 0, 0.4466, 0.2746], ["Br", "4a", 0, 0.0296, 0.6871], ["Br", "4a", 0, 0.2958, 0.0074], ["Br", "4a", 0, 0.3155, 0.3157], ["Br", "4a", 0, 0.3496, 0.6717], ["Br", "4a", 0, 0.4927, 0.9311]], "relaxed_in": "r²SCAN+rVV10", "before_relaxation": {"source": "a calculated one from the Alexandria database", "space_group": "Cmc2_1", "cell": {"a": 4.401, "b": 19.464, "c": 14.267}, "sites": [["Tl", "4a", 0, 0.1085, 0], ["Tl", "4a", 0, 0.1191, 0.341], ["Sr", "4a", 0, 0.1934, 0.6535], ["Cu", "4a", 0, 0.4419, 0.2609], ["Br", "4a", 0, 0.0364, 0.6779], ["Br", "4a", 0, 0.297, 0.0063], ["Br", "4a", 0, 0.3136, 0.3034], ["Br", "4a", 0, 0.3499, 0.6672], ["Br", "4a", 0, 0.4975, 0.9109]]}}, "notes_on_the_results": {"notes": ["Through its 8 Br, Tl1 shares faces with 3 Tl, edges with 3 Tl, 3 Sr and 2 Cu, and corners with 4 Tl, 3 Sr and 2 Cu. Through its 8 Br, Tl2 shares faces with 3 Tl, edges with 3 Tl, 3 Sr and 2 Cu, and corners with 4 Tl, 3 Sr and 1 Cu. Through its 6 Br, Sr shares edges with 6 Tl, 2 Sr and 2 Cu, and corners with 6 Tl. Through its 4 Br, Cu shares edges with 4 Tl and 2 Sr, and corners with 3 Tl and 2 Cu (Cu–Br–Cu 119°).", "The formation energy is relative to hcp Tl, fcc Sr (ferromagnetic in r²SCAN+rVV10, unlike the real metal; the moments lower that metal by about 8 meV per Sr atom), fcc Cu and solid Br₂.", "No moments survive from a start with parallel spins.", "The band gap is direct, at the zone-boundary point k = (0, 1, 0). Here k is in the reciprocal axes of the conventional cell."], "on_the_method": {"known_error": "On compounds with a large volume per atom in our tests, it missed measured formation enthalpies by 0.06 eV per atom and volumes by 1.7% on average. Its competing phases and elements may have used any of our builds. Put on one zero, their energies agreed within 0.13 meV per atom in nine of ten, but about one magnetic run in fifty ended in another state."}}, "run_times": {"relaxation_and_ground_state": ["The learned potential PET-MAD, first guess at the structure, which DFT may not use (18 atoms): 17 s on 4 vCPUs (Intel Xeon).", "Our DFT code, r²SCAN+rVV10 single point, 2 runs (18 atoms, 20 k-points): 25 s and 38 s (spin-polarised) on 4 vCPUs (Intel Xeon).", "Our DFT code, r²SCAN+rVV10 relaxation, 2 runs (18 atoms): 14 s (20 k-points, 7 steps) and 28 s (80 k-points, 2 steps) on 16 vCPUs (Intel Xeon).", "Our DFT code, r²SCAN+rVV10 single point with band energies (18 atoms, 20 k-points, bands at 54 k-points): 25 s on 16 vCPUs (Intel Xeon).", "Our DFT code, r²SCAN+rVV10 single point with band energies (18 atoms, 20 k-points, bands at 5 k-points): 27 s on 4 vCPUs (Intel Xeon).", "Our DFT code, r²SCAN+rVV10+SOC single point with band energies, 2 runs (18 atoms, 20 k-points): 31 s (with a search for the band edges over many further k-points) and 34 s (bands at 11 k-points) on 16 vCPUs.", "Together these used 42 vCPU-minutes."]}}